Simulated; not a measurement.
{"molecule": "ZnMe(OEt)", "what": "The cross section and rate for the ionisation of ethoxo(methyl)zinc by electrons, with its polarisability, in the gas", "formula": "C3H8OZn", "ligands": {"Me": "methyl", "OEt": "ethoxo"}, "about": "Each species is calculated as one molecule in vacuum, in its lowest form found. Molecules are chosen to fill series, and some have never been made.", "series": ["The ions of MMe(OEt), in the gas", "The ions of Zn(OEt)X, in the gas", "The ions of ZnMeX, in the gas", "The ions of ZnMe₂₋ₙ(OEt)ₙ, in the gas"], "method": {"structure": "The lowest form found of the neutral, a singlet, from starts that the learned potential OrbMol-v2 proposed. It was relaxed in ωB97X-D3(BJ), in PySCF.", "cross_section": "The binary-encounter-Bethe (BEB) model of Kim and Rudd (Phys. Rev. A 50, 3954), a formula with no fitted constant, on the binding and kinetic energies of Hartree–Fock orbitals from PySCF 2.15.1. Those are in def2-TZVP. The level with the largest share (86%) of the orbital that ωB97X-D3(BJ)'s ion lacks is moved to ωB97M-V's vertical ionisation energy, as is any that lies above that, and the others keep Hartree–Fock's energies, which are often too deep. The rates depend strongly on those levels, so they're rougher than the peak. It's the total over all the ions that a collision gives, but leaves out excitation followed by autoionisation. Orbitals of like energies are listed together. Atoms beyond Ne have that basis uncontracted, and SBKJC core potentials, after Huo and Kim (Chem. Phys. Lett. 319, 576). Ionisation from those cores is left out.", "on_G₀W₀'s_levels": "The same sum, on ωB97X-D3(BJ)'s orbitals in that basis, with their binding energies from PySCF's G₀W₀ (density-fitted, by analytic continuation), and with no level moved. Each estimates a band of the photoelectron spectrum, without spin–orbit coupling, though beyond about 20 eV a real band often breaks up into satellites. Levels that DFT puts deeper than 40 eV only keep DFT's energies, and are marked so. A level's make-up is Löwdin's, in the free atoms' orbitals.", "dipole_and_polarisability": "ωB97M-V without its VV10 term, in PySCF, with all electrons in x2c-TZVPPall and diffuse functions. The polarisability is the electronic part alone, from the dipole in small static fields."}, "checks_against_measurements": ["On 13 measured peak cross sections of main-group molecules (etchants, CO2 and halides of Si, Ga, Ge and Sn), BEB on Hartree–Fock's levels is off by a mean of 1.54 Å² (20.6%), and it misses the limits that were set beforehand (20% in values, 50% in their differences, and 85% of those with the right sign). Its mean signed error is -9.8%, and its largest is 3.71 Å². Its differences between related molecules are 38% off, and 10 of the 11 that are clearly not zero have the right sign. On those 13, BEB on G₀W₀'s levels is off by 22.7%, and misses the limits too. On 7 more (alcohols, oxides of nitrogen and C2H2), which are too few to judge, the two are off by 12.5% and 20.6%, or 16.1% and 19.5% with a rough value for SiMe4.", "The rates, and the cross sections away from the peak, aren't checked.", "On 240 measured photoelectron bands up to 20 eV, of 50 small closed-shell molecules with no metal (matched in order), G₀W₀ is off by a mean of 0.24 eV (1.6%) and at most 1.0 eV, which passes the limit of 3% that was set beforehand. On 58 measured first bands of closed shells, many with heavy atoms, G₀W₀ is off by a mean of 0.15 eV (1.3%) and at most 0.5 eV, which passes the limit of 3% that was set beforehand. Radicals' aren't checked.", "On 16 measured polarisabilities (of hydrides, halides, three metallocenes and OsO4), ωB97M-V is off by a mean of 0.31 Å³ (3.6%), which passes the limit of 6% that was set beforehand, as do its trends. It had no case like this one, so this counts as unchecked."], "vertical_ionisation_energy_eV": {"ωB97M-V": 9.27, "PBE0-D3(BJ)": 9.12, "r²SCAN-D4": 9.04, "B2GP-PLYP-D3(BJ)": 9.39, "CCSD(T)": 9.44}, "Hartree–Fock_orbitals_[binding_eV,kinetic_eV,electrons]": [[10.8, 42.7, 2], [10.8, 52.7, 2, "moved to the ionisation energy"], [11.6, 48.1, 2], [14.0, 35.6, 4], [14.5, 28.9, 4], [15.3, 58.1, 2], [16.3, 39.8, 2], [17.0, 29.4, 2], [20.7, 220.3, 2], [21.6, 296.9, 8], [22.5, 80.3, 2], [24.9, 44.4, 2], [27.1, 41.1, 2], [34.9, 69.5, 2], [106.1, 151.2, 6], [158.3, 79.2, 2], [305.5, 436.0, 6], [557.8, 794.5, 2]], "BEB_cross_section_Å²": {"10 eV": 0.0815, "12 eV": 0.453, "15 eV": 1.43, "20 eV": 4.0, "30 eV": 7.94, "50 eV": 11.5, "70 eV": 12.5, "100 eV": 12.5, "200 eV": 10.4, "500 eV": 6.53, "1000 eV": 4.1}, "its_peak": {"eV": 82, "Å²": 12.6}, "BEB_rate_coefficient_for_Maxwellian_electrons_m³_per_s": {"kT = 2 eV": {"value": 2.6e-16, "with_the_methods'_highest_and_lowest_ionisation_energies": [2.5e-16, 2.8e-16]}, "kT = 3 eV": {"value": 2.1e-15, "with_the_methods'_highest_and_lowest_ionisation_energies": [2.1e-15, 2.2e-15]}, "kT = 5 eV": {"value": 1.5e-14, "with_the_methods'_highest_and_lowest_ionisation_energies": [1.4e-14, 1.5e-14]}, "kT = 10 eV": {"value": 8e-14, "with_the_methods'_highest_and_lowest_ionisation_energies": [7.9e-14, 8.1e-14]}}, "on_G₀W₀'s_levels": {"G₀W₀_levels_[binding_eV,kinetic_eV,electrons,make-up]": [[9.6, 61.1, 2, "72% O 2p"], [9.9, 57.2, 2, "62% O 2p, 26% C 2p"], [11.0, 41.0, 2, "59% C 2p"], [13.2, 35.6, 2, "47% C 2p, 38% H 1s"], [13.2, 40.2, 2, "46% C 2p, 31% H 1s"], [13.8, 43.2, 2, "55% C 2p, 36% H 1s"], [13.9, 36.9, 2, "56% C 2p, 37% H 1s"], [14.0, 82.9, 2, "40% C 2p, 31% O 2p"], [15.0, 54.4, 2, "50% C 2p, 20% H 1s"], [15.8, 39.7, 2, "59% C 2p, 26% H 1s"], [17.0, 268.1, 4, "88% Zn 3d"], [17.1, 302.2, 4, "99% Zn 3d"], [17.2, 230.4, 2, "74% Zn 3d"], [20.1, 49.3, 2, "30% C 2s, 28% H 1s"], [22.1, 38.1, 2, "53% C 2s, 40% H 1s"], [23.8, 41.9, 2, "50% C 2s, 27% H 1s"], [29.6, 69.2, 2, "64% O 2s"], [90.4, 150.5, 6, "100% Zn 3p", "DFT's"], [137.7, 78.8, 2, "99% Zn 3s", "DFT's"], [279.6, 435.6, 6, "99% C 1s", "DFT's"], [521.7, 793.9, 2, "100% O 1s", "DFT's"]], "BEB_cross_section_Å²": {"10 eV": 0.04, "12 eV": 0.509, "15 eV": 1.7, "20 eV": 4.49, "30 eV": 8.73, "50 eV": 12.5, "70 eV": 13.6, "100 eV": 13.6, "200 eV": 11.5, "500 eV": 7.26, "1000 eV": 4.57}, "its_peak": {"eV": 84, "Å²": 13.7}, "BEB_rate_coefficient_for_Maxwellian_electrons_m³_per_s": {"kT = 2 eV": 2.9e-16, "kT = 3 eV": 2.4e-15, "kT = 5 eV": 1.6e-14, "kT = 10 eV": 8.8e-14}, "agreement": "Its first level, at 9.61 eV, is 4% above ωB97M-V's vertical ionisation energy. Its peak is 9% above that on Hartree–Fock's levels, and its rate at kT = 3 eV is 12% above theirs."}, "in_ωB97M-V": {"dipole_moment_D": 1.48, "mean_polarisability_Å³": 10.1}, "atoms_in_ωB97X-D3(BJ)_Å": "Zn 0.000 0.000 0.000; C -1.593 -1.080 -0.045; H -1.364 -2.131 0.193; H -2.330 -0.720 0.690; H -2.064 -1.051 -1.040; C 0.477 2.865 0.998; C 1.724 2.229 0.394; O 1.539 0.893 -0.004; H 0.148 2.306 1.892; H 0.661 3.908 1.305; H -0.351 2.876 0.267; H 2.548 2.275 1.133; H 2.051 2.831 -0.477", "run_times": ["ωB97X-D3(BJ) relaxations of a neutral species, with its vibrations, and its single points in four functionals and with spin–orbit coupling, and its ions at that structure, its Hartree–Fock orbitals and its dipole in small fields, in PySCF (13 atoms): 468 s on 4 vCPUs (AMD EPYC).", "ωB97X-D3(BJ) single points of a neutral and its cation, with the neutral's Hartree–Fock orbitals and G0W0 levels, in PySCF (13 atoms): 49 s on 4 vCPUs (AMD EPYC)."]}